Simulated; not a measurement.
{"formula": "MoSeS", "space_group": "P-6m2", "property": "orbital make-up of the electronic states", "method": {"name": "r²SCAN+rVV10, with Löwdin's projections of the states", "program": "our DFT code", "known_error": "In our tests on 61 crystals, our DFT code and VASP agreed within 0.05 eV on a centre and 1 point on a share nine times in ten, but another choice of orbitals often changes a share by 10 to 60% of itself, and typically moves a centre by 0.1 eV, or by 0.3 for an early metal's d and 0.7 for a metal's p."}, "notes": ["Our DFT code projects the states on free atoms' orbitals, made orthogonal by Löwdin's method, and our own script averages over energy, so counts and shares are approximate.", "A shell's centre is the mean energy of the middle 80% of its filled states, over all its element's atoms, and its marks are the means around their 10% and 90% points. Its count includes its share of the bonds, so a formally empty shell has one too.", "Energies are from the valence-band top, and states are counted down to −17 eV. A shell may have gaps between its marks, so its centre is a mean and needn't be a level. Weight in a distant band can pull a mark far out, and the centre too.", "The shares of the highest filled and the lowest empty state are means over any states that are degenerate with them. Those within 0.3 eV can differ, since a flatter band nearby can outweigh that state.", "The rest of the states lies in shells that aren't named, such as most elements' outer s, or in no orbital, as between the atoms. Most metals' empty p shells aren't projected on, so their neighbours' counts and shares take in part of that weight.", "These states are calculated without spin–orbit coupling, which would split Se 4p."], "caution": "The crystal's structure or ground state is in some doubt; see the notes after the results.", "structure": {"cell": {"a": 3.237, "c": 12.767}, "sites": [["Mo", "1a", 0, 0, 0], ["Mo", "1d", "1/3", "2/3", 0.5], ["Se", "2g", 0, 0, 0.3683], ["S", "2h", "1/3", "2/3", 0.1203]], "relaxed_in": "r²SCAN+rVV10", "starting_structure": "a calculated one from the Materials Project"}, "values": {"filled_shells": {"Mo 4d": {"electrons_per_atom": 5.2, "centre_eV": -3.32, "lower_mark_eV": null, "upper_mark_eV": -0.9}, "Se 4p": {"electrons_per_atom": 4.2, "centre_eV": -3.38, "lower_mark_eV": -5.7, "upper_mark_eV": -1.1}, "S 3p": {"electrons_per_atom": 4.3, "centre_eV": -4.05, "lower_mark_eV": -6.3, "upper_mark_eV": -2.0}}, "shares_within_0.3_eV_of_the_valence_band_top_percent": {"Mo 4d": 68, "Se 4p": 17, "S 3p": 11, "the rest": 4}, "shares_within_0.3_eV_of_the_conduction_band_bottom_percent": {"Mo 4d": 81, "S 3p": 13, "the rest": 6}, "shares_of_the_highest_filled_state_percent": {"Mo 4d": 61, "S 3p": 18, "Se 4p": 15, "the rest": 7}, "shares_of_the_lowest_empty_state_percent": {"Mo 4d": 82, "S 3p": 11, "the rest": 7}}, "ground_state": {"method": "r²SCAN+rVV10", "program": "our DFT code", "energy_above_hull_meV_per_atom": 13, "magnetic_order": "none"}, "notes_on_the_results": {"notes": ["Part of Mo 4d lies far down, among the s bands, which pull its lower mark down to −8.3 eV, so that isn't given as a value.", "The remaining notes are on the crystal's structure and ground state.", "The crystal's relaxation moved far from the starting structure.", "The crystal's relaxation began in space group Amm2 with 6 atoms in the primitive cell, and ended within 0.03 Å of the higher symmetry of space group P-6m2.", "At its size, the gap in r²SCAN+rVV10 is typically 20 to 40% too narrow, by our tests, and can be under half the real one."]}, "run_times": {"this_property": ["Our DFT code, r²SCAN+rVV10 single point with density of states (6 atoms, 300 k-points, 2,000-point k-mesh for the density of states): 16 s on 16 vCPUs (AMD EPYC)."]}}